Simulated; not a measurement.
{"formula": "ThSi2", "space_group": "P6/mmm", "property": "relaxed structure and ground state", "method": {"name": "revPBE", "program": "dft", "in_general": "The crystal is relaxed with density functional theory in a plane-wave PAW code, using revPBE, a GGA functional, with spin. DFT starts from a learned potential's guess (PET-MAD or PET-OMat) where that lies near the starting structure, and from the starting structure too where the guess goes far. A few collinear magnetic orders are tried wherever a moment survives, and the relaxation keeps the starting symmetry unless such an order lowers it. All this is at 0 K, for perfectly ordered crystals, without zero-point energy, spin–orbit coupling, a Hubbard U or long-range dispersion forces.", "caveats": ["Real samples usually lack some of their Si. This is the ideal structure, with none missing."]}, "notes": ["Thorium has no stable isotope, so this crystal is radioactive."], "structure": {"cell": {"a": 4.146, "c": 4.174}, "sites": [["Th", "1a", 0, 0, 0], ["Si", "2d", "1/3", "2/3", 0.5]], "relaxed_in": "revPBE", "starting_structure": "a measured one from the Crystallography Open Database", "before_relaxation": {"space_group": "P6/mmm", "cell": {"a": 4.136, "c": 4.126}, "sites": [["Th", "1a", 0, 0, 0], ["Si", "2d", "1/3", "2/3", 0.5]]}}, "values": {"volume_Å3_per_atom": 20.71, "density_g_per_cm3": 7.7, "formation_energy_eV_per_atom": -0.604, "band_gap_eV": 0.0, "magnetic_order": "none"}, "measured": ["Measured at an unlisted temperature: a = 4.136 Å and c = 4.126 Å (Brown, Acta Crystallographica 14, 860, 1961; COD 2310354). The relaxed volume is 1.6% larger."], "notes_on_the_results": {"notes": ["Relaxed ThSi₂: space group P6/mmm, 3 atoms in the primitive cell, 20.71 Å³ per atom, 7.70 g/cm³", "Neighbours: Th has 12 Si at 3.18 Å. Si has 3 Si at 2.39 Å and 6 Th at 3.18 Å.", "Formation energy: −0.604 eV per atom, from fcc Th (space group Fm-3m) and Si (space group Fd-3m).", "Magnetism: no moments. No lower state came from starting with parallel or opposed spins.", "Band gap (revPBE): none, so it is a metal. The density of states at the Fermi level, averaged over about 0.1 eV, is 0.48 per eV per atom."]}, "run_times": {"this_calculation": ["revPBE single point, 11 runs: from 4 s (3 atoms, 9×9×9 k-mesh, spin-polarised, light settings) to 7 s (6 atoms, 500 k-points, spin-polarised, light settings) on 4 vCPUs (Intel Xeon), summing to 54 s.", "revPBE relaxation, 2 runs (3 atoms): 7 s (9×9×9 k-mesh, 4 steps) and 13 s (16×16×16 k-mesh, 6 steps) on 4 vCPUs (Intel Xeon).", "revPBE single point with band energies (3 atoms, 10×10×10 k-mesh, bands at 278 k-points): 8 s on 4 vCPUs (Intel Xeon).", "Together these used 5.5 vCPU-minutes."]}}